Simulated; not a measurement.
{"formula": "Hf6RuAl2", "space_group": "P-62m", "property": "orbital make-up of the electronic states", "method": {"name": "r²SCAN, with Löwdin's projections of the states", "program": "our DFT code", "known_error": "In our tests on 61 crystals, our DFT code and VASP agreed within 0.05 eV on a centre and 1 point on a share nine times in ten, but another choice of orbitals often changes a share by 10 to 60% of itself, and typically moves a centre by 0.1 eV, or by 0.3 for an early metal's d and 0.7 for a metal's p."}, "notes": ["Our DFT code projects the states on free atoms' orbitals, made orthogonal by Löwdin's method, and our own script averages over energy, so counts and shares are approximate.", "A shell's centre is the mean energy of the middle 80% of its filled states, over all its element's atoms, and its marks are the means around their 10% and 90% points. Its count includes its share of the bonds, so a formally empty shell has one too.", "Energies are from the Fermi level, and states are counted down to −12 eV, or −17 for Hf 5d and Al 3p. A shell may have gaps between its marks, so its centre is a mean and needn't be a level. Weight in a distant band can pull a mark far out, and the centre too.", "Densities of states are of both spins, and are converged to about 5%, except beside narrow peaks and in dips. Those at the Fermi level are averaged over about 0.1 eV, so beside a steep edge they take in its tail.", "The rest of the states lies in shells that aren't named, such as most elements' outer s, or in no orbital, as between the atoms. Most metals' empty p shells aren't projected on, so their neighbours' counts and shares take in part of that weight.", "These states are calculated without spin–orbit coupling, which would split Hf 5d."], "values": {"filled_shells": {"Hf 5d": {"electrons_per_atom": 3.0, "centre_eV": -1.73, "lower_mark_eV": -4.1, "upper_mark_eV": -0.3}, "Ru 4d": {"electrons_per_atom": 7.3, "centre_eV": -2.76, "lower_mark_eV": -3.8, "upper_mark_eV": -1.3}, "Al 3p": {"electrons_per_atom": 2.4, "centre_eV": -2.34, "lower_mark_eV": -5.3, "upper_mark_eV": -0.5}}, "states_at_the_fermi_level_per_eV_per_atom": 0.92, "mean_states_per_eV_per_atom_in_ranges_from_the_fermi_level": {"−1.5 to 0 eV": 1.02, "−0.3 to 0 eV": 0.85, "0 to 0.3 eV": 0.81, "0 to 1.5 eV": 0.62}, "shares_at_the_fermi_level_percent": {"Hf 5d": 73, "Al 3p": 7, "Ru 4d": 5, "the rest": 14}, "states_at_the_fermi_level_per_eV_per_atom_of_its_element": {"Hf 5d": 1.01, "Ru 4d": 0.43, "Al 3p": 0.3}}, "structure": {"cell": {"a": 7.941, "c": 3.274}, "sites": [["Hf", "3f", 0.396, 0, 0], ["Hf", "3g", 0.7377, 0, 0.5], ["Ru", "1a", 0, 0, 0], ["Al", "2d", "1/3", "2/3", 0.5]], "relaxed_in": "r²SCAN", "starting_structure": "a calculated one from the Alexandria database"}, "ground_state": {"method": "r²SCAN", "program": "our DFT code", "energy_above_hull_meV_per_atom": 43, "magnetic_order": "none"}, "notes_on_the_results": {"notes": ["Within 1.5 eV of the Fermi level the density of states, per eV and atom and averaged over about 0.1 eV, is highest (1.48) at −0.45 eV. It stays above half of that from −0.72 to +0.28 eV. Within 1.5 eV of the Fermi level it is lowest (0.48) at +0.60 eV."]}, "run_times": {"this_property": ["Our DFT code, r²SCAN single point with density of states (9 atoms, 275 k-points, 2,000-point k-mesh for the density of states): 31 s on 16 vCPUs (AMD EPYC)."]}}